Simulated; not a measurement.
{"material": "amorphous Ta₇₈Si₂₂ oxide", "nominal_atomic_percent": {"O": 70.5, "Si": 6.49, "Ta": 23.01}, "how_its_cells_were_made": "The learned potential PET-MAD-S 1.6 cooled 6 melts of about 100 atoms (starting temperature 4100 to 4500 K) at 90 to 98 K/ps, with its pressure corrected to DFT's, to 45% of their starting temperature, and then to 300 K in a few ps. VASP, in r²SCAN+rVV10 without spin, then relaxed each glass's atoms and volume at 0 K. Springs kept the hot anions from pairing. So fast a quench leaves more disorder than a real glass has, and the composition may really crystallise or unmix.", "cells": 6, "density": {"method": "The volume that VASP's r²SCAN+rVV10 gave after the learned potential's quench.", "known_error": "It was 4% from the measured density (root mean square) in 45 oxide glasses and dense films.", "g_per_cm3": 6.44}, "thermal_conductivity": {"method": "Calculated by the harmonic theory of Allen and Feldman, in r²SCAN+rVV10 without spin, by our plane-wave PAW DFT code. That relaxed each cell's atoms again at its volume, to 0.003 eV/Å, and found its force constants by perturbation theory, at 500 eV and Γ. They were interpolated to 4×4×4 wavevectors, with the long-ranged forces of the Born charges. A mode's diffusivity sums its couplings to the others by the heat flux, and we gave that sum's delta function a Gaussian's standard deviation of 1.1 to 1.2 meV, which is four spacings of the lower half of the modes. The modes have Bose–Einstein statistics, and the structure is frozen at every temperature. Anharmonicity, the long free paths of sound waves, any electrons' heat and a film's interfaces are left out.", "known_error": "It usually reads low, and it failed its check on films. For about 55 bulk oxide glasses at room temperature, it gave a median 0.8 of the measured value, and 0.65 to 1.1 for eight in ten. About a quarter of those were measured as diffusivities, which we multiplied by our own heat capacities. For 19 oxide and nitride films the median was 0.8 too, but that range was 0.5 to 1.6, and it predicted the changes between one laboratory's films no better than assuming none. In–Zn and In–Ga–Zn oxides read 0.45 to 0.75, and no oxide of Hf or Zr could be checked. Other temperatures are nearly unchecked, and the cold values can be much lower still, as Si₃N₄'s was at 100 K.", "numerical_tests": "In tests on three to fourteen oxide cells each, other k-points, a higher cutoff or HSE06 moved the value at 300 K by under 2%. Twice the atoms moved Al₂O₃'s by 2%, and SiO₂'s by −1 ± 8%. VASP's force constants, with our own sum, agreed within 3% in two cells.", "cautions": ["Some of these results are doubtful; see the notes after them."], "at_300_k_w_per_m_k": 0.64, "its_standard_error_over_the_cells": 0.01, "by_cell_at_300_k_w_per_m_k": {"1": 0.686, "2": 0.601, "3": 0.666, "4": 0.601, "5": 0.654, "6": 0.634}, "thermal_diffusivity_at_300_k_mm2_per_s": 0.308, "by_temperature_w_per_m_k": {"100 K": 0.343, "150 K": 0.454, "200 K": 0.534, "250 K": 0.594, "300 K": 0.64, "400 K": 0.704, "500 K": 0.743, "600 K": 0.768}, "notes_on_the_results": {"cautions": ["In cells 1 and 4, some interpolated modes away from Γ are imaginary, and are left out.", "In cell 1, halving or doubling the Gaussian changes the value at 300 K by 12%.", "In cell 1, halving or doubling the Gaussian changes the value at 100 K by 23%."]}}, "minimum_thermal_conductivity": {"method": "Cahill and Pohl's formula, for comparison, with the speeds of sound from Voigt's averages of VASP's r²SCAN+rVV10 elastic constants. For those a learned potential proposed how the ions follow a strain.", "known_error": "For about 75 oxides and nitrides, the value at 300 K was a median 1.0 times the measured one, and 0.7 to 1.6 for eight in ten. Such cells' Young's moduli average about a fifth under the measured ones, so the speeds are probably a tenth low.", "longitudinal_and_transverse_speeds_km_per_s": [4.08, 2.3], "at_300_k_w_per_m_k": 0.77, "at_high_temperature_w_per_m_k": 0.83}, "thermodynamics": {"method": "Our harmonic sums over the same r²SCAN+rVV10 modes of our DFT code, at constant volume.", "known_error": "They weren't checked against measurements. They leave out anharmonicity, expansion, the glass transition and the configurational entropy.", "heat_capacity_j_per_g_k": {"100 K": 0.137, "150 K": 0.201, "200 K": 0.252, "250 K": 0.292, "300 K": 0.322, "400 K": 0.365, "500 K": 0.391, "600 K": 0.408}, "vibrational_entropy_at_300_k_j_per_k_and_mole_of_atoms": 19.2, "zero_point_energy_mev_per_atom": 78.2}, "vibrations": {"method": "Our sums over the same harmonic r²SCAN+rVV10 modes and Allen–Feldman diffusivities of our DFT code, with the cells pooled. A participation ratio is 1 where all atoms share a mode's energy equally.", "known_error": "They weren't checked against measurements. In four cells of various glasses, VASP's wavenumbers agreed within about 5 cm⁻¹ (root mean square). So small a cell describes the lowest band poorly, and overstates a localised mode's participation ratio.", "columns": ["per cent of the modes", "their mean diffusivity in mm²/s", "per cent of the conductivity at 300 K", "their mean participation ratio at Γ", "per cent of the infrared intensity at Γ, by the Born charges of every cell"], "by_wavenumber_per_cm": {"0 to 100": [10.5, 0.543, 25.8, 0.24, 0.6], "100 to 200": [16.2, 0.341, 24.3, 0.35, 3.6], "200 to 300": [15.3, 0.298, 18.5, 0.39, 9.2], "300 to 400": [14.0, 0.267, 13.7, 0.35, 11.3], "400 to 500": [10.5, 0.157, 5.3, 0.23, 8.2], "500 to 600": [7.9, 0.137, 2.8, 0.16, 13.0], "600 to 700": [7.7, 0.209, 3.5, 0.17, 21.6], "700 to 800": [4.4, 0.313, 2.4, 0.19, 10.6], "800 to 900": [4.3, 0.346, 2.0, 0.22, 8.6], "900 to 1000": [4.3, 0.266, 1.2, 0.16, 6.9], "1000 to 1100": [3.8, 0.176, 0.5, 0.11, 4.9], "1100 to 1200": [1.0, 0.105, 0.1, 0.04, 1.5]}}, "dielectric_response": {"method": "Perturbation theory in r²SCAN+rVV10 by our DFT code, on a shifted 2×2×2 mesh, with the ions' part from the harmonic modes at Γ. One soft mode can dominate that part in a cell, so these are medians over every cell.", "known_error": "These weren't themselves checked against measurements. In 356 oxide cells both constants were a median 2% above those of a method in VASP, whose static constant erred by about 25% against measured oxides. That one was 1.6 to 1.8 times too high for five of nine films with much La or Zr, and only 0.4 to 0.6 of the four highest measured constants, those of Nb₂O₅, SrTa₂O₆, LaLuO₃ and a bismuth borate.", "electronic_dielectric_constant": 3.82, "static_dielectric_constant": 16.4, "mean_born_charges_e": {"O": -2.34, "Si": 4.06, "Ta": 6.04}}, "run_times": ["r²SCAN+rVV10 relaxation, perturbation theory with a field and Allen–Feldman sums in our DFT code, 6 runs (98 to 102 atoms): 476 to 653 s each on 16 vCPUs (AMD EPYC)."]}